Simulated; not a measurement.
{"formula": "CaPd15Bi4", "space_group": "P4/mmm", "property": "orbital make-up of the electronic states", "method": {"name": "r²SCAN, with Löwdin's projections of the states", "program": "our DFT code", "known_error": "In our tests on 61 crystals, our DFT code and VASP agreed within 0.05 eV on a centre and 1 point on a share nine times in ten, but another choice of orbitals often changes a share by 10 to 60% of itself, and typically moves a centre by 0.1 eV, or by 0.3 for an early metal's d and 0.7 for a metal's p."}, "notes": ["Our DFT code projects the states on free atoms' orbitals, made orthogonal by Löwdin's method, and our own script averages over energy, so counts and shares are approximate.", "A shell's centre is the mean energy of the middle 80% of its filled states, over all its element's atoms, and its marks are the means around their 10% and 90% points. Its count includes its share of the bonds, so a formally empty shell has one too.", "Energies are from the Fermi level, and states are counted down to −12 eV, or −17 for Bi 6s and Bi 6p. A shell may have gaps between its marks, so its centre is a mean and needn't be a level. Weight in a distant band can pull a mark far out, and the centre too.", "Densities of states are of both spins, and are converged to about 5%, except beside narrow peaks and in dips. Those at the Fermi level are averaged over about 0.1 eV, so beside a steep edge they take in its tail.", "The rest of the states lies in shells that aren't named, such as most elements' outer s, or in no orbital, as between the atoms. Most metals' empty p shells aren't projected on, so their neighbours' counts and shares take in part of that weight.", "The empty d shell of Ca is projected on for the shares, and not for the counts.", "The d shell of Ca is wide enough to take in part of the neighbours' states, so its weight at the Fermi level can be too high.", "These states are calculated without spin–orbit coupling, which would split Bi 6p."], "structure": {"cell": {"a": 4.108, "c": 20.386}, "sites": [["Ca", "1a", 0, 0, 0], ["Pd", "1c", 0.5, 0.5, 0], ["Pd", "2e", 0, 0.5, 0.5], ["Pd", "2h", 0.5, 0.5, 0.2041], ["Pd", "2h", 0.5, 0.5, 0.4009], ["Pd", "4i", 0, 0.5, 0.1016], ["Pd", "4i", 0, 0.5, 0.3004], ["Bi", "2g", 0, 0, 0.1956], ["Bi", "2g", 0, 0, 0.399]], "relaxed_in": "r²SCAN", "starting_structure": "a calculated one from the Alexandria database"}, "values": {"filled_shells": {"Pd 4d": {"electrons_per_atom": 9.4, "centre_eV": -2.81, "lower_mark_eV": -4.6, "upper_mark_eV": -1.3}, "Bi 6s": {"electrons_per_atom": 1.7, "centre_eV": -11.49, "lower_mark_eV": -12.7, "upper_mark_eV": -2.8}, "Bi 6p": {"electrons_per_atom": 2.9, "centre_eV": -4.75, "lower_mark_eV": -6.2, "upper_mark_eV": -1.3}}, "states_at_the_fermi_level_per_eV_per_atom": 0.43, "mean_states_per_eV_per_atom_in_ranges_from_the_fermi_level": {"−1.5 to 0 eV": 0.72, "−0.3 to 0 eV": 0.3, "0 to 0.3 eV": 0.61, "0 to 1.5 eV": 0.43}, "shares_at_the_fermi_level_percent": {"Pd 4d": 55, "Bi 6p": 29, "Bi 6s": 2, "Ca 3d": 1, "the rest": 13}, "states_at_the_fermi_level_per_eV_per_atom_of_its_element": {"Ca 3d": 0.062, "Pd 4d": 0.32, "Bi 6s": 0.036, "Bi 6p": 0.63}}, "ground_state": {"method": "r²SCAN", "program": "our DFT code", "energy_above_hull_meV_per_atom": 18, "magnetic_order": "none"}, "notes_on_the_results": {"notes": ["Within 1.5 eV of the Fermi level the density of states, per eV and atom and averaged over about 0.1 eV, is highest (1.70) at the lower end of that range. Within 1.5 eV of the Fermi level it is lowest (0.28) at −0.15 eV."]}, "run_times": {"this_property": ["Our DFT code, r²SCAN single point with density of states, 2 runs (20 atoms, 243 k-points, 1,024-point k-mesh for the density of states): 85 s to 1.7 min each on 16 vCPUs (Intel Xeon).", "Of these, the runs added for the analysis of the shells (methods run: r²SCAN) used 23 vCPU-minutes.", "Of these, the runs added for the analysis of the Fermi level (methods run: r²SCAN) used 27 vCPU-minutes.", "A calculation may also rest on runs that weren't added for it."]}}